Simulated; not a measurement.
{"formula": "AgHg2InSe4", "space_group": "Cm", "property": "band gap", "method": {"name": "HSE06, without phonons or spin–orbit coupling, but for the values that name the coupling", "program": "dft", "known_error": "In our tests on 80 compounds of Cu or Ag, HSE06 missed the measured gap by 0.35 eV on average, and was usually too narrow."}, "notes": ["The change that spin–orbit coupling makes to the gap is from HSE06 made self-consistent with it.", "The remaining notes are on the crystal's structure and ground state.", "r²SCAN+rVV10 puts Cu's and Ag's filled d levels too high, so such a compound's gap is typically 0.6 to 1.1 eV too narrow, and can close."], "caution": "Some of these results are doubtful; see the notes after them.", "structure": {"cell": {"a": 15.786, "b": 4.29, "c": 7.438, "beta": 116.58}, "sites": [["Ag", "2a", 0, 0, 0], ["Hg", "2a", 0.2285, 0, 0.8406], ["Hg", "2a", 0.7594, 0, 0.4211], ["In", "2a", 0.4927, 0, 0.4447], ["Se", "2a", 0.0417, 0, 0.6841], ["Se", "2a", 0.3079, 0, 0.2674], ["Se", "2a", 0.57, 0, 0.2079], ["Se", "2a", 0.8151, 0, 0.8065]], "relaxed_in": "r²SCAN+rVV10", "starting_structure": "a calculated one, made by putting other elements into a structure from the Materials Project or the Crystallography Open Database and relaxing it with the learned potential PET-OMat"}, "values": {"band_gap_eV": 0.23, "gap_type": "direct", "valence_top_at": "Γ", "conduction_bottom_at": "Γ", "least_direct_gap_eV": 0.23, "band_gap_with_spin_orbit_eV": 0.2, "least_direct_gap_with_spin_orbit_eV": 0.2}, "ground_state": {"method": "r²SCAN+rVV10", "program": "dft", "energy_above_hull_meV_per_atom": 29, "band_gap_eV": 0.0, "band_gap_with_spin_orbit_eV": 0.0, "magnetic_order": "none"}, "notes_on_the_results": {"notes": ["In so narrow a gap the coupling may have inverted the bands, which this calculation doesn't check."]}, "run_times": {"this_property": ["HSE06 single point with band energies, 9 runs (8 atoms): from 28 s (45 k-points, bands at 5 k-points) to 92 s (80 k-points, bands at 3 k-points) on 16 vCPUs, summing to 6.5 min.", "HSE06 single point, 3 runs (8 atoms): from 55 s (36 k-points) to 96 s (80 k-points) on 16 vCPUs (AMD EPYC), summing to 3.5 min.", "HSE06+SOC single point with band energies, 3 runs (8 atoms, 45 k-points): from 2.5 min (bands at 2 k-points) to 5.7 min (bands at 5 k-points) on 32 vCPUs (AMD EPYC), summing to 14 min.", "Together these used 10 vCPU-hours."]}}